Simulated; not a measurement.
{"formula": "Rb2AgVSe4", "space_group": "Fddd", "property": "relaxed structure and formation energy", "method": {"name": "r²SCAN+rVV10", "program": "dft", "known_error": "On compounds with a large volume per atom in our tests, it missed measured formation enthalpies by 0.06 eV per atom and volumes by 1.7% on average. Its competing phases and elements may have used any of our builds. Put on one zero, their energies agreed within 0.13 meV per atom in nine of ten, but about one magnetic run in fifty ended in another state."}, "notes": ["A learned potential took the relaxation's first steps, and DFT finished it. No distortion of lower symmetry was looked for, except any that an order of spins or orbitals brings, so the crystal may be unstable against one.", "The hull is built from a list of measured and predicted phases of these elements, in the same method. Most of those were relaxed by a learned potential and then loosely by DFT, which in a few left the potential's cell as it was.", "In our tests the cohesive energies of 22 transition metals missed by 0.4 eV per atom on average, and a compound carries its elements' errors in proportion.", "The formation energy is relative to bcc Rb, fcc Ag, bcc V and trigonal Se.", "r²SCAN+rVV10 puts Cu's and Ag's filled d levels too high, so such a compound's gap is typically 0.6 to 1.1 eV too narrow, and can close."], "values": {"formation_energy_eV_per_atom": -1.009, "energy_above_hull_meV_per_atom": 0, "cohesive_energy_eV_per_atom": 3.58, "band_gap_eV": 1.26, "gap_is_direct": false, "least_direct_gap_eV": 1.38, "density_g_per_cm3": 4.45, "volume_Å3_per_atom": 30.12, "magnetic_order": "none", "dimensions_of_bonding": 3, "is_polar": false, "nearest_neighbours_Å": {"V–Se": 2.3, "Ag–Se": 2.6, "Rb–Se": 3.43}, "neighbours": {"Rb": "8 Se at 3.43 to 3.83 Å", "Ag": "4 Se at 2.60 Å and 2 V at 2.99 Å [AgSe₄ tetrahedron, angles 96 to 117°]", "V": "4 Se at 2.30 Å and 2 Ag at 2.99 Å [VSe₄ tetrahedron, angles 107 to 114°]", "Se": "1 V at 2.30 Å, 1 Ag at 2.60 Å (V–Se–Ag 75°) and 4 Rb at 3.43 to 3.83 Å"}, "lowest_mixture_of_other_formulas": [{"formula": "Rb3VSe4", "space_group": "Pnma", "share_of_atoms": 0.667, "formation_energy_eV_per_atom": -1.274, "structure_is_from": "Alexandria"}, {"formula": "Ag2Se", "space_group": "P2_12_12_1", "share_of_atoms": 0.15, "formation_energy_eV_per_atom": -0.125, "structure_is_from": "the Materials Project"}, {"formula": "V5Se8", "space_group": "C2/m", "share_of_atoms": 0.108, "formation_energy_eV_per_atom": -0.987, "structure_is_from": "the Materials Project"}, {"formula": "AgSe2", "space_group": "Pa-3", "share_of_atoms": 0.075, "formation_energy_eV_per_atom": -0.088, "structure_is_by_analogy": true}], "energy_above_that_mixture_meV_per_atom": -27}, "measured": ["Measured at an unlisted temperature: a = 5.995 Å, b = 13.700 Å and c = 23.927 Å (Tillinski et al., Zeitschrift für anorganische und allgemeine Chemie, 1998; COD 1509520). The relaxed volume is 1.9% smaller. In the measured cell, the relaxed fractional coordinates put every atom within 0.03 Å of its measured place.", "Measured: volume 30.71 Å³/atom (diffraction)."], "structure": {"origin_choice": 2, "cell": {"a": 5.973, "b": 13.63, "c": 23.677}, "sites": [["Rb", "16g", 0.125, 0.125, 0.4429], ["Ag", "8a", 0.125, 0.125, 0.125], ["V", "8b", 0.125, 0.125, 0.625], ["Se", "32h", 0.0843, 0.2745, 0.9327]], "relaxed_in": "r²SCAN+rVV10", "before_relaxation": {"source": "a measured one from the Crystallography Open Database", "space_group": "Fddd", "origin_choice": 2, "cell": {"a": 5.995, "b": 13.7, "c": 23.927}, "sites": [["Rb", "16g", 0.125, 0.125, 0.4438], ["Ag", "8a", 0.125, 0.125, 0.125], ["V", "8b", 0.125, 0.125, 0.625], ["Se", "32h", 0.0846, 0.2747, 0.9322]]}}, "notes_on_the_results": {"notes": ["Through its 4 Se, Ag shares edges with 2 V. Through its 4 Se, V shares edges with 2 Ag. That count leaves out Rb.", "No other structure of this formula was found to lie lower.", "The relaxed crystal is itself among the listed phases, one from the Materials Project, and the Materials Project or the COD lists a sample in its space group.", "No moments survive from a start with parallel spins.", "The band gap is indirect, from a point near k = (0.49, 0, 0) to Γ. The least direct gap lies at a point near k = (0.49, 0, 0). Here k is in the reciprocal axes of the conventional cell."]}, "run_times": {"relaxation_and_ground_state": ["r²SCAN+rVV10 single point (16 atoms, 20 k-points, spin-polarised): 30 s on 4 vCPUs (AMD EPYC).", "r²SCAN+rVV10 single point (16 atoms, 80 k-points): 14 s on 16 vCPUs (AMD EPYC).", "r²SCAN+rVV10 relaxation (16 atoms, 20 k-points, 6 steps): 17 s on 16 vCPUs (AMD EPYC).", "r²SCAN+rVV10 single point with band energies, 3 runs (16 atoms, 20 k-points): from 13 s (bands at 45 k-points) to 15 s (bands at 54 k-points) on 16 vCPUs (AMD EPYC), summing to 43 s.", "Together these used 22 vCPU-minutes."]}}